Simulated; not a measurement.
{"formula": "Ca2NiTeO6", "space_group": "P2_1/c", "property": "band gap", "method": {"name": "HSE06, without phonons or spin–orbit coupling, but for the values that name the coupling", "program": "dft", "known_error": "In our tests on 44 magnetic insulators of 3d metals, HSE06 missed the measured gap, mostly an edge of absorption, by 0.7 eV on average, and was usually too wide."}, "notes": ["Whether the gap is direct is judged in the zone of the magnetic cell, which is twice as large as the crystal's primitive cell and folds its bands.", "Excitations within a partly filled d shell can absorb light far below this gap.", "That is with the moments along c, and is only an estimate, since a magnet's band edges may be other states in the two methods.", "The remaining notes are on the crystal's structure and ground state.", "r²SCAN+U can choose the wrong magnetic order, or give one to a crystal that really has none."], "structure": {"cell": {"a": 5.419, "b": 5.567, "c": 9.386, "beta": 124.83}, "sites": [["Ca", "4e", 0.2349, 0.0532, 0.7483], ["Ni", "2a", 0, 0, 0], ["Te", "2d", 0.5, 0, 0.5], ["O", "4e", 0.1667, 0.1936, 0.4546], ["O", "4e", 0.2595, 0.7154, 0.4491], ["O", "4e", 0.353, 0.0306, 0.2595]], "relaxed_in": "r²SCAN+U (U = 2.4 eV on Ni)", "starting_structure": "a calculated one from the Alexandria database"}, "values": {"band_gap_eV": 4.21, "gap_type": "direct", "least_direct_gap_eV": 4.21, "band_gap_with_spin_orbit_eV": 4.21, "sizes_of_the_largest_moments_within_atomic_spheres_μB": {"Ni": 1.73}}, "ground_state": {"method": "r²SCAN+U", "program": "dft", "energy_above_hull_meV_per_atom": 0, "band_gap_eV": 3.28, "band_gap_with_spin_orbit_eV": 3.28, "magnetic_order": "antiferromagnetic"}, "notes_on_the_results": {"notes": ["Spin–orbit coupling doesn't change the gap in r²SCAN+U on this structure, and so is taken not to change HSE06's."]}, "run_times": {"this_property": ["HSE06 single point with band energies (40 atoms, 18 k-points, bands at 6 k-points, spin-polarised): 2.0 min on 32 vCPUs (AMD EPYC)."]}}